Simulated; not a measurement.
{"formula": "Mn3Pd20P6", "space_group": "Fm-3m", "property": "Bader charges", "method": {"name": "r²SCAN, with Bader's analysis of the density", "program": "our DFT code", "known_error": "In our tests on over 100 crystals, our DFT code's and VASP's mean charges of an element differed by 0.01 e in the median, and by about 0.3 e at most, in perchlorates, where our DFT code's match a calculation with all the electrons."}, "notes": ["Sites are numbered by element in the order of the structure's list, and are given only where an element's atoms differ by 0.05 e or more.", "A Bader charge is not an oxidation state: in a salt it's usually smaller, and in an alloy it also counts how the atoms share the space.", "Our own script averages the atoms' charges, and gives any maximum of the density on a bond between two like atoms of a non-metal or metalloid to those atoms.", "Electrons between the atoms, as in an electride, count as an atom's unless the density has a maximum there.", "The remaining notes are on the crystal's structure and ground state.", "r²SCAN can give a metal moments that are too large, or that the real one lacks, and can choose the wrong order."], "caution": "The crystal's structure or ground state is in some doubt; see the notes after the results.", "structure": {"cell": {"a": 11.998}, "sites": [["Mn", "4a", 0, 0, 0], ["Mn", "8c", 0.25, 0.25, 0.25], ["Pd", "32f", 0.3819, 0.3819, 0.3819], ["Pd", "48h", 0, 0.1713, 0.1713], ["P", "24e", 0.2649, 0, 0]], "relaxed_in": "r²SCAN", "starting_structure": "a calculated one from the Materials Project"}, "values": {"mean_charges_e": {"Mn": 1.02, "Pd": -0.16, "P": 0.01}, "charges_of_unlike_sites_e": {"Mn1": 1.08, "Mn2": 1.0, "Pd1": -0.11, "Pd2": -0.19}, "mean_basin_volumes_Å3": {"Mn": 12.9, "Pd": 16.1, "P": 11.8}}, "ground_state": {"method": "r²SCAN", "program": "our DFT code", "energy_above_hull_meV_per_atom": 2, "magnetic_order": "ferrimagnetic", "kind_of_order_is_decided_in_this_method": false}, "notes_on_the_results": {"notes": ["The remaining notes are on the crystal's structure and ground state.", "The magnetic order is undecided, since the lowest states are too close to rank with confidence."]}, "run_times": {"this_property": ["Our DFT code, r²SCAN single point with Bader charges (29 atoms, 6×6×6 k-mesh, spin-polarised): 2.2 min on 16 vCPUs (AMD EPYC)."]}}